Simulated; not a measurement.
{"step": "cyclo[C(C(CH3)2)CHCHC(CH3)CHCH]* → cyclo[C(C(CH2)(CH3))CHCHC(CH3)CHCH]* + H*", "face": "Ru(10-11)", "about": "Part of a network of reactions for the thermal atomic layer deposition of Ru on itself. The slab was cut from the crystal at rev-vdW-DF2's lattice (a = 2.711, c = 4.276 Å), and is 6.5 Å thick, with its lowest 50% of atoms held. In rev-vdW-DF2 its surface energy is 10% above that of the lowest face that was tried, (0001). In rev-vdW-DF2's tests of this slab with Cl, CO and an adatom, a finer k-mesh than the energies' moved an energy of adsorption by up to 0.02 eV (1.0%), a wider cell (where the site was the same) by 0.008 eV (0.4%), and more held layers by 0.09 eV (4.8%), where the percentages are of those energies' mean size.", "method": "Plane-wave PAW DFT in our DFT code. rev-vdW-DF2 made the structures and vibrations, from starts that learned potentials proposed, and r²SCAN+rVV10, optB88-vdW and RPBE are single points on those structures. optB88-vdW is close kin to rev-vdW-DF2, so their agreement shows little, and RPBE has no dispersion, so it binds large fragments too weakly. A star marks what is adsorbed. Each fragment is alone in its cell on a clean face, where a film that grows is crowded and rough. Energies are electronic, with no zero-point energy unless they say so. The slab is Ru96, with its lowest 48 atoms held, in a cell of 1.59 nm² by 22.5 Å, with a dipole correction. Its k-mesh is 2×2 shifted for structures and 2×2 shifted for energies, which are extrapolated from a Gaussian smearing of 0.2 eV. Each energy had a search for lower electronic states. rev-vdW-DF2's also tested for a magnet, and the other methods have spin only where it found one. Wavenumbers are with the slab held still, so by the reduced mass the stretch of a bond to one of its atoms is too low, by up to about half where that atom is much the lighter. Reactants and products are each at their lowest found, and apart, from runs that aren't among those timed here. Atoms count as bonded within 1.22 times the sum of their covalent radii plus 0.1 Å, and hollows of different stacking aren't told apart.", "search": "The learned potential PET-MAD began 18 scans and 40 guesses with the bonds half made, and refined the lowest, which it also tried at 24 other places. Another learned potential climbed from 32 copies of the lowest tops. DFT tried 4 of the lowest paths, and a lower one may exist. Moves between sites and conformers are taken to be faster than the step. One calculator jumped between all these structures, which is the likely cause of any warning on its trajectory's energy.", "known_errors": ["Against 15 barriers of small molecules on Ru, Rh, Ir and NiAl, derived from measurements (three are those of functionals that match molecular beams, one of them RPBE), the mean absolute error was 0.41 eV (46% of the mean size) in rev-vdW-DF2, 0.50 (55%) in r²SCAN+rVV10, 0.35 (39%) in optB88-vdW and 0.16 (18%) in RPBE. On average rev-vdW-DF2 put the 7 from the gas 0.56 eV (77%) too low, the 5 splittings on the surface 0.29 eV (31%) too low and the 3 recombinations 0.28 eV (22%) too high. In rev-vdW-DF2, 29 differences between them of over 0.2 eV (0.87 on average) were 58% off, and 86% had the right sign. So rev-vdW-DF2 missed our pass mark (0.2 eV and 25%, with differences under 50% off and 85% right in sign). RPBE met it. Trends between faces are barely tested. No measured case had a halogen, a precursor or a large ligand, or was on Mo or a silicide.", "A random 162 steps were searched again on PET-MAD alone, about three times as hard and from another seed. In rev-vdW-DF2 its top was over 0.1 eV lower (about 14% of a typical barrier) in 24, and that much higher in 11. Only 10 of the lower ones were converged saddles that lead to the products, and those were at most 0.5 eV lower.", "As a test of the program alone, VASP made r²SCAN+rVV10 single points on the same structures for 1099 steps of smaller fragments without spin. Its barriers differed from our DFT code's by a mean 0.004 eV (0.6% of their mean size), and by at most 0.03."], "outcome": "The top is a saddle that was converged on DFT's forces, with a negative curvature along its mode. DFT relaxations from its two sides gave the structures before and after it. Those could stop at 0.05 eV/Å, so either may be a shelf and no true minimum.", "top_above_the_reactants_eV": {"rev-vdW-DF2": 0.25, "r²SCAN+rVV10": 0.21, "optB88-vdW": 0.37, "RPBE": 0.4, "range": "0.19 eV, 62% of their mean size (0.16 eV without RPBE)"}, "reaction_energy_eV": {"rev-vdW-DF2": -0.65, "r²SCAN+rVV10": -0.76, "optB88-vdW": -0.52, "RPBE": -0.49, "range": "0.27 eV, 45% of their mean size (0.24 eV without RPBE)", "signs": "agree"}, "rates": {"about": "By transition-state theory, at kT/h over the highest in free energy of the top and the two sides, with no tunnelling, diffusion or count of equivalent paths. Where two fragments meet, a constant is per site, and is to be multiplied by both coverages. The adsorbate's atoms vibrate harmonically on a rigid slab, with imaginary modes and those under 50 cm⁻¹ raised to that, which understates the entropy of what is loosely bound.", "°C": [200, 300, 400], "forward": {"rev-vdW-DF2_zero_point_change_to_the_top_eV": -0.14, "rev-vdW-DF2_prefactor_over_the_top_at_300_°C_per_s": "3.8e+12", "log10_rate_constant_per_s": {"rev-vdW-DF2": [11.4, 11.7, 11.8], "r²SCAN+rVV10": [11.8, 12.0, 12.1], "optB88-vdW": [10.2, 10.6, 11.0], "RPBE": [9.8, 10.4, 10.7], "range": [2.0, 1.6, 1.4], "range_without_RPBE": [1.6, 1.4, 1.1]}}, "backward": {"rev-vdW-DF2_zero_point_change_to_the_top_eV": -0.01, "rev-vdW-DF2_prefactor_over_the_top_at_300_°C_per_s": "1.1e+13", "log10_rate_constant_per_s": {"rev-vdW-DF2": [3.6, 5.3, 6.5], "r²SCAN+rVV10": [2.7, 4.6, 5.9], "optB88-vdW": [3.7, 5.4, 6.6], "RPBE": [3.7, 5.4, 6.6], "range": [1.0, 0.8, 0.7], "range_without_RPBE": [1.0, 0.8, 0.7]}}}, "in_rev-vdW-DF2": {"apart": {"cyclo[C(C(CH3)2)CHCHC(CH3)CHCH]*": "C to 1 Ru (×6)", "cyclo[C(C(CH2)(CH3))CHCHC(CH3)CHCH]*": "C to 2 Ru; C to 1 Ru (×6)", "H*": "H to 3 Ru"}, "along_the_path": {"before": {"eV_against_the_top_on_the_structures_mesh": -0.05, "parting_C16–H19_Å": 1.21, "bonded": "C to 1 Ru (×8); H to 1 Ru"}, "top": {"eV_against_the_top_on_the_structures_mesh": 0.0, "parting_C16–H19_Å": 1.44, "bonded": "C to 1 Ru (×8); H to 1 Ru"}, "after": {"eV_against_the_top_on_the_structures_mesh": -0.43, "parting_C16–H19_Å": 2.42, "bonded": "C to 1 Ru (×8); H to 2 Ru"}}, "at_the_top": {"bonds_to_the_slab_Å": {"C5–Ru(s)": [2.27], "C6–Ru(s)": [2.16], "C8–Ru(s)": [2.31], "C10–Ru(s)": [2.51], "C11–Ru(s)": [2.17], "C16–Ru(s)": [2.27], "H19–Ru(s)": [1.75], "C20–Ru(s)": [2.16], "C22–Ru(s)": [2.28]}, "own_bonds_Å": {"C1–C5": 1.51, "C5–C6": 1.47, "C6–C8": 1.46, "C8–C10": 1.44, "C10–C11": 1.47, "C11–C12": 1.51, "C11–C16": 1.45, "C10–C20": 1.46, "C5–C22": 1.43, "C20–C22": 1.46}, "bader_charge_e": -0.5, "bader_charges_e": {"C1": 0.03, "C5": -0.07, "C6": -0.13, "C8": -0.12, "C10": -0.07, "C11": -0.08, "C12": -0.0, "C16": -0.1, "C20": -0.11, "C22": -0.11}, "work_function_eV": {"clean": 5.2, "with_it": 4.21}, "d_band_centre_of_the_bonded_atoms_when_clean_eV": -1.37, "largest_move_of_a_slab_atom_Å": 0.21, "wavenumbers_cm-1": "680i 69 81 86 168 189 202 232 265 278 295 314 325 355 362 390 443 460 470 508 552 572 627 655 721 754 795 814 847 858 905 941 949 975 995 1004 1049 1052 1074 1123 1136 1216 1252 1278 1295 1318 1351 1353 1372 1383 1404 1418 1420 1434 1440 1460 1583 2634 2899 2911 2959 2995 2996 3008 3025 3028 3044 3064 3075", "structure_Å": "C1 0.00 0.00 3.00; H2 -1.05 0.04 2.67; H3 0.43 1.01 2.89; H4 0.01 -0.27 4.07; C5 0.78 -1.03 2.21; C6 0.19 -2.36 2.09; H7 -0.75 -2.52 2.64; C8 1.06 -3.53 1.98; H9 0.64 -4.47 2.34; C10 2.49 -3.39 1.97; C11 3.36 -4.57 2.19; C12 2.74 -5.85 2.70; H13 2.27 -5.71 3.69; H14 3.50 -6.64 2.78; H15 1.90 -6.24 2.06; C16 4.79 -4.42 2.35; H17 5.28 -5.24 2.89; H18 5.22 -3.45 2.61; H19 5.58 -4.72 1.17; C20 3.07 -2.05 1.91; H21 4.06 -1.92 2.36; C22 2.19 -0.90 2.07; H23 2.66 0.01 2.46; Ru(s) 1.21 -0.31 0.10; Ru(s) -0.55 -2.42 0.06; Ru(s) 1.49 -4.09 -0.22; Ru(s) 4.15 -4.58 0.17; Ru(s) 3.27 -1.98 -0.23"}}, "notes": ["Whatever has over nine atoms other than H is in a wider cell than the rest. Each energy is taken against its own cell's clean slab."], "run_times": ["a search for a fragment's poses with the learned potential PET-MAD (119 atoms): 775 s on 16 vCPUs (AMD EPYC).", "a search for a step's saddles with the learned potential PET-MAD (119 atoms): 904 s on 16 vCPUs (Intel Xeon).", "rev-vdW-DF2 search for a saddle and its ends in our DFT code, with the learned potential PET-MAD choosing the steps, 2 runs (119 atoms): 746 to 2,708 s each on 16 vCPUs (Intel Xeon).", "rev-vdW-DF2 relaxation of a slab in our DFT code (96 atoms): 107 s on 16 vCPUs (Intel Xeon).", "rev-vdW-DF2 single point on a slab in our DFT code, with a search for lower electronic states, 3 runs (96 to 119 atoms): 80 to 923 s each on 16 vCPUs (AMD EPYC, Intel Xeon).", "r²SCAN+rVV10 single point on a slab in our DFT code, with a search for lower electronic states, 2 runs (96 to 119 atoms): 287 to 357 s each on 16 vCPUs (AMD EPYC, Intel Xeon).", "optB88-vdW single point on a slab in our DFT code, with a search for lower electronic states, 2 runs (96 to 119 atoms): 49 to 87 s each on 16 vCPUs (AMD EPYC, Intel Xeon).", "RPBE single point on a slab in our DFT code, with a search for lower electronic states, 2 runs (96 to 119 atoms): 49 to 56 s each on 16 vCPUs (AMD EPYC).", "searches for saddles and their ends with a learned potential, and not DFT (119 atoms): 19 s on one shared H100.", "rev-vdW-DF2 force constants of an adsorbate by finite differences in our DFT code, 4 runs (119 atoms): 1,561 to 3,635 s each on 16 vCPUs (AMD EPYC, Intel Xeon)."]}